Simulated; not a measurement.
{"formula": "PaSiBr", "space_group": "R-3m", "property": "relaxed structure and formation energy", "method": {"name": "r²SCAN+rVV10", "program": "dft", "known_error": "On compounds of Pa to Cm in our tests, with or without rVV10, it missed over 50 measured formation enthalpies by 0.07 to 0.08 eV per atom and 147 volumes by 2.2% on average. Its competing phases and elements may have used any of our builds. Put on one zero, their energies agreed within 0.13 meV per atom in nine of ten, but about one magnetic run in fifty ended in another state."}, "notes": ["The values with spin–orbit coupling rest on a further run, with no atom moved and the spins started along c. All the others leave it out. With Pa to Cm we haven't tested the coupling's effect on the formation energy against measurement, and it can differ much between functionals and between programs.", "The hull is built from a list of measured and predicted phases of these elements, in the same method. Most of those were relaxed by a learned potential and then loosely by DFT, which in a few left the potential's cell as it was.", "In our tests the cohesive energies of Th to Cm missed by up to 1 eV per atom.", "The states at the Fermi level are averaged over about 0.1 eV.", "Our list of phases has no other structure of this formula, so none was compared.", "Few compounds of Pa have been made, so a missing competing phase is likelier than usual.", "A partly filled 5f shell has several states in r²SCAN, and a calculation can end in one that is up to 0.1 eV per atom above the lowest, with another gap and another ranking of the magnetic orders. In our tests, r²SCAN's volumes for metals with moments on uranium, plutonium or americium ran from 6% too small to 15% too large.", "Protactinium has no stable isotope, so this crystal is radioactive.", "DFT can miss strong correlation in the 5f bands of protactinium, so the real states at the Fermi level may be quite different.", "Without a U, r²SCAN+rVV10 can turn an insulating oxide or halide with moments into a metal.", "r²SCAN+rVV10 can give a metal moments that are too large, or that the real one lacks, and can choose the wrong order."], "caution": "Some of these results are doubtful; see the notes after them.", "values": {"formation_energy_eV_per_atom": -1.009, "energy_above_hull_meV_per_atom": 8, "cohesive_energy_eV_per_atom": 5.4, "band_gap_eV": 0.0, "states_at_fermi_level_per_eV_per_atom": 0.49, "unenhanced_sommerfeld_coefficient_mJ_per_K2_per_mol_of_atoms": 1.16, "density_g_per_cm3": 7.52, "volume_Å3_per_atom": 24.94, "magnetic_order": "ferromagnetic", "kind_of_order_is_decided_in_this_method": false, "net_moment_μB_per_formula_unit": 1.07, "formation_energy_with_spin_orbit_eV_per_atom": -1.01, "band_gap_with_spin_orbit_eV": 0.0, "states_at_fermi_level_with_spin_orbit_per_eV_per_atom": 0.88, "dimensions_of_bonding": 2, "is_polar": false, "nearest_neighbours_Å": {"Si–Si": 2.32, "Pa–Si": 2.93, "Pa–Br": 3.06}, "neighbours": {"Pa": "6 Si (3 at 2.93 and 3 at 2.95 Å), 3 Br at 3.06 Å and 1 Pa at 3.60 Å", "Si": "3 Si at 2.32 Å and 6 Pa (3 at 2.93 and 3 at 2.95 Å)", "Br": "3 Pa at 3.06 Å [BrPa₃ trigonal pyramid]"}, "lowest_mixture_of_other_formulas": [{"formula": "PaBr3", "space_group": "Cmcm", "share_of_atoms": 0.444, "formation_energy_eV_per_atom": -1.637, "structure_is_by_analogy": true}, {"formula": "PaSi2", "space_group": "P6/mmm", "share_of_atoms": 0.417, "formation_energy_eV_per_atom": -0.532, "structure_is_by_analogy": true}, {"formula": "Pa3Si2", "space_group": "P4/mbm", "share_of_atoms": 0.139, "formation_energy_eV_per_atom": -0.488, "structure_is_by_analogy": true}], "energy_above_that_mixture_meV_per_atom": 8}, "structure": {"cell": {"a": 4.024, "c": 32.015}, "sites": [["Pa", "6c", 0, 0, 0.0562], ["Si", "6c", 0, 0, 0.3338], ["Br", "6c", 0, 0, 0.2151]], "relaxed_in": "r²SCAN+rVV10", "before_relaxation": {"source": "a calculated one from the Open Quantum Materials Database", "space_group": "R-3m", "cell": {"a": 4.049, "c": 33.871}, "sites": [["Pa", "6c", 0, 0, 0.0525], ["Si", "6c", 0, 0, 0.3339], ["Br", "6c", 0, 0, 0.2221]]}}, "notes_on_the_results": {"notes": ["DFT reaches this structure both by itself and after a learned potential has taken the relaxation's first steps. No distortion of lower symmetry was looked for, except any that an order of spins or orbitals brings, so the crystal may be unstable against one.", "Through its 3 Br, Pa shares corners with 6 Pa (Pa–Br–Pa 82°). That count leaves out Si.", "The strongest bonds, judged by their lengths, form layers, and the shortest contact between those is Br–Br at 3.87 Å.", "The formation energy is relative to tetragonal Pa, diamond Si and solid Br₂.", "The moments on protactinium are the spins alone, without the orbital moment, which opposes the spin and is usually as large or larger. The real moments on protactinium, and their order, may be quite different, and in many such metals they vanish.", "The magnetic order is undecided, since the lowest states are too close to rank with confidence.", "Spin–orbit coupling's change in the states at the Fermi level is so large that it may come from a sharp peak in the density of states, and is then unreliable."]}, "run_times": {"relaxation_and_ground_state": ["The learned potential PET-MAD, first guess at the structure, which DFT may not use (6 atoms): 12 s on 4 vCPUs (Intel Xeon).", "r²SCAN+rVV10 single point, 6 runs (6 atoms): from 8 s (100 k-points, spin-polarised) to 33 s (392 k-points, spin-polarised, light settings) on 4 vCPUs, summing to 99 s.", "r²SCAN+rVV10 single point, 9 runs (spin-polarised, light settings): from 10 s (12 atoms, 196 k-points) to 1.8 min (24 atoms, 400 k-points) on 16 vCPUs (Intel Xeon), summing to 4.3 min.", "r²SCAN+rVV10 relaxation, 5 runs: from 9 s (6 atoms, 338 k-points, 6 steps) to 22 s (6 atoms, 722 k-points, 4 steps) on 16 vCPUs (Intel Xeon), summing to 94 s.", "r²SCAN+rVV10 relaxation (6 atoms, 98 k-points, spin-polarised, 6 steps): 20 s on 4 vCPUs (Intel Xeon).", "r²SCAN+rVV10 single point with band energies (6 atoms, 722 k-points, bands at 140 k-points, spin-polarised): 19 s on 16 vCPUs (Intel Xeon).", "r²SCAN+rVV10 single point with density of states (6 atoms, 128 k-points, 1,024-point k-mesh for the density of states, spin-polarised): 24 s on 16 vCPUs (Intel Xeon).", "r²SCAN+rVV10+SOC single point with density of states (6 atoms, 128 k-points, 1,024-point k-mesh for the density of states): 13 s on 16 vCPUs (AMD EPYC).", "Together these used 2.0 vCPU-hours."]}}